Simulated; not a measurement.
{"formula": "Cs2NaAuF6", "space_group": "I4/mmm", "property": "elastic stiffness", "method": {"name": "r²SCAN, from the stresses under strains of about 1% with the atoms relaxed, at 0 K", "program": "dft", "known_error": "In our tests of r²SCAN on semiconductors and insulators without moments, the bulk modulus was typically 6% from the measured one (167 crystals), and the shear modulus 4%, mostly too high (57)."}, "notes": ["The constants are the independent ones, in Voigt's notation, with x along a and y in the plane of a and b.", "The first three moduli are a polycrystal's, as Hill's means of Reuss's and Voigt's bounds, and they give the sound speeds and the Debye temperature. The hydrostatic bulk modulus is a single crystal's, in the limit of zero pressure. The minimum conductivity is Cahill's estimate of what vibrations alone would carry in the same solid fully disordered, at high temperature, and isn't the crystal's.", "An elastically stable crystal can still have unstable vibrations.", "The values leave out spin–orbit coupling.", "The remaining notes are on the crystal's structure and ground state.", "In our tests on compounds of Rh, Ir, Pd, Pt or Au with oxygen or a halogen, the gap in r²SCAN was typically 30 to 50% narrower than HSE06's, which may itself be too wide."], "values": {"bulk_modulus_GPa": 31.1, "shear_modulus_GPa": 17.0, "young_modulus_GPa": 43.1, "poisson_ratio": 0.27, "elastically_stable": true, "elastic_constants_GPa": {"C11": 58.5, "C12": 25.1, "C13": 16.7, "C33": 48.8, "C44": 14.2, "C66": 22.2}, "density_g_per_cm3": 5.45, "hydrostatic_bulk_modulus_GPa": 30.8, "bulk_modulus_bounds_GPa": [30.8, 31.4], "shear_modulus_bounds_GPa": [16.7, 17.3], "universal_anisotropy_index": 0.19, "bulk_over_shear_modulus": 1.83, "young_moduli_along_x_y_z_GPa": [45.7, 45.7, 42.1], "linear_compressibilities_along_x_y_z_per_TPa": [9.11, 9.11, 14.3], "longitudinal_sound_speed_km_per_s": 3.14, "transverse_sound_speed_km_per_s": 1.77, "mean_sound_speed_km_per_s": 1.96, "debye_temperature_K": 222, "minimum_lattice_thermal_conductivity_W_per_m_K": 0.54}, "structure": {"cell": {"a": 6.056, "c": 9.967}, "sites": [["Cs", "4d", 0, 0.5, 0.25], ["Na", "2a", 0, 0, 0], ["Au", "2b", 0, 0, 0.5], ["F", "4e", 0, 0, 0.221], ["F", "8h", 0.2732, 0.2732, 0]], "relaxed_in": "r²SCAN", "starting_structure": "a calculated one from the Alexandria database"}, "ground_state": {"method": "r²SCAN", "program": "dft", "energy_above_hull_meV_per_atom": 7, "magnetic_order": "none"}, "run_times": {"this_property": ["r²SCAN relaxation in a fixed cell for the elastic constants, 2 runs (10 atoms, 5×5×5 k-mesh, 4 steps): 12 to 16 s each on 16 vCPUs (Intel Xeon).", "r²SCAN relaxation in a fixed cell for the elastic constants, 2 runs (10 atoms, 5×5×5 k-mesh, 4 steps): 33 to 34 s each on 4 vCPUs (Intel Xeon).", "Together these used 12 vCPU-minutes."]}}